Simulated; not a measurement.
{"formula": "K4La3InO8", "space_group": "R-3m", "property": "refractive index and optical absorption", "method": {"name": "r²SCAN by independent particles, moved to HSE06's gap, without excitons, local fields, phonons or spin–orbit coupling", "program": "dft", "known_error": "In our tests on 54 crystals with direct gaps over 1.2 eV, it missed the refractive index measured below the gap by 3% on average, while Abbe numbers were about a quarter too high, and absorption near the edge was often only half the measured."}, "notes": ["r²SCAN misplaces the f levels of La, so the transitions from or to them are unreliable.", "The onsets share the error of HSE06's gap. In our tests on 31 oxides and halides of Zn, Cd, Ga, In, Ge, Sn or Sb, HSE06's gap was nearly always narrower than the measured one, by 0.55 eV on average.", "The remaining notes are on the crystal's structure and ground state.", "The gap in r²SCAN is typically 20 to 30% too narrow, by our tests."], "caution": "Some of these results are doubtful; see the notes after them.", "values": {"refractive_index_at_long_wavelengths": 1.86, "electronic_permittivity": 3.46, "refractive_index_at_589_nm": 1.9, "refractive_index_at_589_nm_by_polarisation": {"across c": 1.93, "along c": 1.83}, "birefringence_at_long_wavelengths": 0.095, "birefringence_at_589_nm": 0.106, "abbe_number": 31, "onset_of_direct_absorption_at_1_per_μm_eV": 3.92, "onset_above_band_gap_eV": 0.2, "onset_of_direct_absorption_at_10_per_μm_eV": 5.35, "direct_absorption_at_589_nm_per_μm": 0, "efficiency_of_an_ideal_solar_cell_0.5_μm_thick_by_direct_absorption_percent": 0.2}, "structure": {"cell": {"a": 7.229, "c": 18.65}, "sites": [["K", "3a", 0, 0, 0], ["K", "9e", 0.5, 0, 0], ["La", "9d", 0.5, 0, 0.5], ["In", "3b", 0, 0, 0.5], ["O", "6c", 0, 0, 0.2312], ["O", "18h", 0.158, 0.842, 0.5643]], "relaxed_in": "r²SCAN", "starting_structure": "a calculated one from the Alexandria database"}, "ground_state": {"method": "r²SCAN", "program": "dft", "energy_above_hull_meV_per_atom": 59, "magnetic_order": "none"}, "notes_on_the_results": {"notes": ["Every transition is moved up by 0.93 eV, which makes the least direct gap 3.72 eV, as in HSE06. That is also its band gap. The calculated cell is nearly 4 copies of a smaller one, whose bands it folds together, so the least direct gap here may be an indirect gap of that smaller cell.", "The transition across r²SCAN's least direct gap, at Γ in this cell's folded zone, is weak: its Kane energy 2|p|²/m is 0.72 eV, as a mean over polarisations (1.1 across c and 0.00 along c). That is summed over the 3 transitions within about 0.03 eV of the lowest. The first transition at that point whose mean Kane energy is 1 eV or more lies 1.80 eV higher.", "Some polarisation reaches 1 per μm at 3.81 eV, and at 4.34 eV all of them do, a spread of 0.53 eV. By axis, it is first reached at 3.81 eV across c and 4.34 eV along c.", "Up to 11 eV, the mean ε₂, smoothed by 0.1 eV, has peaks of 2.5 at 6.5 eV, 4.6 at 7.6 eV and 3.7 at 9.5 eV.", "Spin–orbit coupling, which is left out, narrows the band gap by 0.08 eV, and may move the onsets by as much."]}, "run_times": {"this_property": ["HSE06 single point with band energies (16 atoms, 50 k-points, bands at 2 k-points): 39 s on 16 vCPUs (Intel Xeon).", "r²SCAN single point with independent-particle optics (16 atoms, 4×4×4 k-mesh, 158 bands, k·p interpolation between the k-points): 67 s on 4 vCPUs (Intel Xeon).", "r²SCAN single point with independent-particle optics (16 atoms, 4×4×4 k-mesh, 1 k-point for the optics, 64 empty bands): 23 s on 4 vCPUs (Intel Xeon).", "Together these used 16 vCPU-minutes."]}}